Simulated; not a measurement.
{"formula": "YIn3S6", "space_group": "P2_1/m", "property": "point defect", "of": {"defect": "In on S's site", "site": ["S", "2e", 0.1049, 0.25, 0.4515]}, "method": {"name": "HSE06 supercell at one k-point, with the atoms held where r²SCAN left them after a search in PBEsol, and corrected for its size", "program": "VASP 6.6.1, with our DFT code for the band gap and the permittivities, and pydefect 0.10.1 for the correction"}, "notes": ["The remaining notes are on the crystal's structure and ground state.", "The gap in r²SCAN is typically 20 to 30% too narrow, by our tests."], "caution": "Some of these results are doubtful; see the notes after them.", "structure": {"cell": {"a": 10.85, "b": 3.852, "c": 11.221, "beta": 111.95}, "sites": [["Y", "2e", 0.2019, 0.25, 0.051], ["In", "2e", 0.334, 0.25, 0.4387], ["In", "2e", 0.5962, 0.25, 0.1692], ["In", "2e", 0.9824, 0.25, 0.7048], ["S", "2e", 0.1049, 0.25, 0.4515], ["S", "2e", 0.2396, 0.25, 0.7976], ["S", "2e", 0.5616, 0.25, 0.3961], ["S", "2e", 0.5895, 0.25, 0.9283], ["S", "2e", 0.7606, 0.25, 0.7449], ["S", "2e", 0.9631, 0.25, 0.101]], "relaxed_in": "r²SCAN", "starting_structure": "a calculated one from the Alexandria database"}, "values": {"host_band_gap_eV": 1.98, "stable_charges": [3, 1, 0, -1], "further_charges_may_be_stable": true, "transition_levels": [{"charges": "+3/+1", "above_valence_band_eV": 1.48, "below_conduction_band_eV": 0.49}, {"charges": "+1/0", "above_valence_band_eV": 1.6, "below_conduction_band_eV": 0.37}, {"charges": "0/-1", "above_valence_band_eV": 1.67, "below_conduction_band_eV": 0.31}]}, "ground_state": {"method": "r²SCAN", "program": "our DFT code", "energy_above_hull_meV_per_atom": 34, "magnetic_order": "none"}, "notes_on_the_results": {"notes": ["From another starting structure this defect rearranged the whole cell, so a lower form exists, its energies are upper limits, and its levels may be wrong.", "Charges from +3 to −3 were calculated, in a supercell of 60 atoms whose images lie 10.8 Å apart. There, at one mean-value k-point, away from Γ, VASP relaxed 24 defect structures with PBEsol, and then, with r²SCAN, the best at each charge that the defect held. A relaxation stops, often at its first step in the second functional, once it is predicted to gain under 4 meV more in the first or 8 meV in the second, and that gain is counted. One that runs out of steps may have up to 50 meV left. The size correction (after Kumagai and Oba) uses a static permittivity of 17 to 22 by axis. Of three sites it is on the one that is lowest at a charge of −3, by 0.55 and 1.76 eV in PBEsol. Its other charges were started only there, and on another site its levels may differ. Of the six sites that S has, only three were calculated.", "VASP then ran HSE06 on five of the defect's structures and on the perfect cell, with the atoms held. Those are the states that were stable in r²SCAN or might become so, and the hybrid hasn't tested any other charge. The valence-band top is the perfect cell's highest level, moved by r²SCAN's step from its k-point to the true top, and the gap of 2.0 eV is HSE06's by our DFT code.", "As the Fermi level rises through the gap, the defect's charge goes from +3 to +1, then 0, then −1. (+3/+1) lies 1.48 eV above the valence-band top and 0.49 eV below the conduction-band bottom. It takes more than one electron at once, but there the charge +2 lies 0.03 eV higher, so near that a negative U isn't shown. (+1/0) lies 1.60 eV above the valence-band top and 0.37 eV below the conduction-band bottom. (0/−1) lies 1.67 eV above the valence-band top and 0.31 eV below the conduction-band bottom.", "Counting from the valence-band top, the study from r²SCAN's energies, in the same gap, has (+3/+2) at 1.46 eV; (+2/+1) at 1.46 eV; (+1/0) at 1.60 eV; (0/−1) at 1.72 eV.", "At a charge of −1, it has 3 S at 2.69 to 3.22 Å and 3 In at 2.74 to 2.80 Å, where S had 3 In at 2.54 Å, and lies 0.3 Å off the site, and one S atom has moved 0.8 Å towards the defect's site. At a charge of 0, with one unpaired electron and 68% of the atoms' spin on three In and two S, it has 3 S at 2.68 to 3.13 Å and 3 In at 2.83 to 2.88 Å, where S had 3 In at 2.54 Å, and lies 0.4 Å off the site. At a charge of +1, it has 3 S at 2.67 to 2.99 Å and 3 In at 2.90 to 3.17 Å, where S had 3 In at 2.54 Å, and lies 0.6 Å off the site. At a charge of +3, it has 3 S at 2.63 to 2.79 Å and 1 In at 3.20 Å, where S had 3 In at 2.54 Å (of which 2 In are now 3.23 to 3.41 Å away), and lies 0.8 Å off the site.", "Not every starting structure settled in the search for a distortion that traps an electron at a charge of +1, so a lower state at a charge of 0 may have been missed.", "No charge more positive than +3 was calculated, though it may reach one, so a level may be missing. Only the nearest neighbours are listed, so longer bonds may be left out.", "In r²SCAN another spin lay about as low at a charge of +1. The hybrid wasn't run with that spin, so such a charge may be more stable than it seems here.", "The charge 0 is stable by only 0.03 eV, which is within this method's error, so it may not be stable at all.", "The remark that a lower form exists rests on a run at a charge of +5, beyond the charges that were calculated here. So a further charge may be stable, but that doesn't show a lower form at any of these."], "on_the_method": {"known_error": "This sort of defect wasn't checked systematically, but donors' levels deeper than 0.1 eV were 0.3 eV from measured ones on average, and anion vacancies' 0.5 eV."}}, "run_times": {"this_property": ["Our DFT code, r²SCAN single point (20 atoms, 24 k-points): 14 s on 4 vCPUs (Intel Xeon 6975P-C).", "Our DFT code, HSE06 single point with band energies (20 atoms, 30 k-points, bands at 3 k-points): 3.9 min on 16 vCPUs (AMD EPYC).", "Our DFT code, r²SCAN single point with band energies (20 atoms, 48 k-points, bands at 4 k-points): 21 s on 4 vCPUs (Intel Xeon).", "Our DFT code, r²SCAN DFPT Γ-point phonons, permittivity and Born charges with their ground state (20 atoms, 40 k-points, further k-points of its own for the field's response): 5.2 min on 4 vCPUs (AMD EPYC).", "pydefect, finite-size charge corrections, 34 runs: 2 to 3 s each on 4 vCPUs, summing to 69 s.", "Its runs, timed or not, include those on the perfect crystal, and the semilocal search for the defect's structures."]}}